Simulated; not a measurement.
{"material": "amorphous Bi₅₀Ti₅₀ oxide", "nominal_atomic_percent": {"Bi": 18.18, "O": 63.64, "Ti": 18.18}, "how_its_cells_were_made": "The learned potential PET-MAD-S 1.6 cooled 6 melts of about 99 atoms (starting temperature 3200 to 4000 K) at 70 to 87 K/ps, with its pressure corrected to DFT's, to 45% of their starting temperature, and then to 300 K in a few ps. VASP, in r²SCAN+rVV10 without spin, then relaxed each glass's atoms and volume at 0 K. Springs kept the hot anions from pairing. So fast a quench leaves more disorder than a real glass has, and the composition may really crystallise or unmix.", "cell": "Number 1 of 6. One cell's values scatter about the glass's.", "atoms_in_the_cell": {"Bi": 18, "O": 63, "Ti": 18}, "structure": {"method": "A learned potential's quench, last relaxed in r²SCAN+rVV10 by our DFT code.", "cubic_cell_side_angstrom": 11.088, "positions_angstrom": {"Bi": [[0.1, 5.77, 3.28], [4.48, 9.26, 1.1], [5.46, 9.63, 8.27], [7.85, 7.26, 2.27], [1.53, 9.16, 3.41], [8.32, 3.83, 4.08], [0.16, 9.77, 0.01], [7.37, 4.14, 0.27], [0.77, 8.9, 6.78], [8.67, 4.16, 7.77], [1.09, 3.66, 6.91], [9.64, 0.95, 6.65], [3.96, 6.09, 2.48], [3.17, 0.31, 5.73], [0.49, 1.58, 4.03], [4.27, 3.66, 4.95], [4.75, 4.35, 8.72], [9.99, 6.41, 10.56]], "O": [[9.74, 2.64, 0.27], [6.85, 0.52, 0.2], [0.57, 4.82, 0.46], [3.21, 1.47, 10.71], [3.22, 8.11, 7.7], [0.15, 4.69, 8.74], [2.34, 2.7, 1.86], [5.0, 1.77, 4.27], [4.82, 5.81, 6.82], [2.35, 2.31, 5.41], [0.95, 2.62, 10.42], [2.21, 6.02, 5.7], [3.21, 4.53, 0.01], [6.73, 8.84, 0.3], [10.35, 10.04, 7.95], [4.62, 6.63, 4.4], [10.13, 6.83, 1.83], [4.74, 2.64, 6.72], [9.59, 5.65, 4.7], [6.27, 10.95, 6.36], [6.4, 4.58, 4.87], [1.17, 8.25, 9.83], [0.83, 0.2, 9.83], [10.65, 8.08, 5.13], [5.62, 6.99, 1.68], [7.56, 10.04, 8.97], [8.84, 10.12, 1.57], [1.01, 10.85, 5.6], [2.84, 7.88, 2.31], [6.98, 10.17, 3.7], [8.3, 9.05, 6.46], [2.64, 8.73, 5.14], [2.56, 3.23, 8.6], [9.34, 8.6, 10.19], [7.73, 6.07, 6.74], [4.59, 10.28, 10.27], [7.51, 1.77, 2.67], [7.84, 5.06, 2.41], [2.95, 0.3, 7.89], [0.53, 1.01, 1.52], [9.54, 0.12, 10.42], [10.52, 2.68, 5.64], [9.65, 0.41, 4.07], [5.85, 5.34, 10.35], [0.49, 1.83, 7.96], [10.76, 3.67, 2.83], [8.72, 4.75, 9.76], [5.53, 8.32, 6.09], [4.18, 7.7, 10.65], [5.31, 2.83, 10.6], [2.35, 10.1, 0.85], [6.38, 7.67, 8.89], [9.81, 7.37, 7.63], [2.5, 0.03, 3.27], [5.76, 0.94, 8.7], [4.54, 0.86, 1.54], [6.72, 3.44, 8.18], [9.1, 2.03, 8.55], [7.89, 6.46, 0.23], [5.11, 3.48, 2.12], [2.54, 5.85, 9.07], [7.51, 7.5, 4.67], [7.79, 2.14, 6.14]], "Ti": [[8.32, 0.07, 2.94], [7.94, 10.21, 10.91], [6.25, 6.3, 5.7], [3.8, 3.09, 0.72], [2.77, 7.57, 9.38], [6.8, 9.43, 5.42], [0.22, 3.01, 1.08], [5.65, 1.8, 2.62], [5.25, 0.94, 10.45], [6.31, 1.8, 7.12], [9.01, 8.95, 8.35], [3.51, 7.13, 5.95], [10.36, 1.62, 9.83], [6.15, 7.17, 10.55], [2.09, 1.34, 9.06], [2.38, 0.73, 1.48], [9.09, 7.29, 5.84], [1.5, 4.44, 9.91]]}}, "density": {"method": "The volume that VASP's r²SCAN+rVV10 gave after the learned potential's quench.", "known_error": "It was 4% from the measured density (root mean square) in 45 oxide glasses and dense films.", "g_per_cm3": 6.86}, "thermal_conductivity": {"method": "Calculated by the harmonic theory of Allen and Feldman, in r²SCAN+rVV10 without spin, by our plane-wave PAW DFT code. That relaxed the cell's atoms again at its volume, to 0.003 eV/Å, and found its force constants by perturbation theory, at 500 eV and Γ. They were interpolated to 4×4×4 wavevectors, with the long-ranged forces of the Born charges. A mode's diffusivity sums its couplings to the others by the heat flux, and we gave that sum's delta function a Gaussian's standard deviation of 1 meV, which is four spacings of the lower half of the modes. The modes have Bose–Einstein statistics, and the structure is frozen at every temperature. Anharmonicity, the long free paths of sound waves, any electrons' heat and a film's interfaces are left out.", "known_error": "It usually reads low, and it failed its check on films. For about 55 bulk oxide glasses at room temperature, it gave a median 0.8 of the measured value, and 0.65 to 1.1 for eight in ten. About a quarter of those were measured as diffusivities, which we multiplied by our own heat capacities. For 19 oxide and nitride films the median was 0.8 too, but that range was 0.5 to 1.6, and it predicted the changes between one laboratory's films no better than assuming none. In–Zn and In–Ga–Zn oxides read 0.45 to 0.75, and no oxide of Hf or Zr could be checked. Other temperatures are nearly unchecked, and the cold values can be much lower still, as Si₃N₄'s was at 100 K.", "at_300_k_w_per_m_k": 0.699, "along_x_y_and_z_at_300_k_w_per_m_k": [0.709, 0.67, 0.718], "by_temperature_w_per_m_k": {"100 K": 0.33, "150 K": 0.469, "200 K": 0.572, "250 K": 0.647, "300 K": 0.699, "400 K": 0.765, "500 K": 0.801, "600 K": 0.823}}, "dielectric_response": {"method": "Perturbation theory in r²SCAN+rVV10 by our DFT code, on a shifted 2×2×2 mesh, with the ions' part from the harmonic modes at Γ. One soft mode can dominate that part in a cell.", "known_error": "These weren't themselves checked against measurements. In 356 oxide cells both constants were a median 2% above those of a method in VASP, whose static constant erred by about 25% against measured oxides. That one was 1.6 to 1.8 times too high for five of nine films with much La or Zr, and only 0.4 to 0.6 of the four highest measured constants, those of Nb₂O₅, SrTa₂O₆, LaLuO₃ and a bismuth borate.", "electronic_dielectric_constant": 5.56, "static_dielectric_constant": 43.4, "mean_born_charges_e": {"Bi": 4.47, "O": -2.69, "Ti": 4.94}}, "run_times": ["r²SCAN+rVV10 relaxation, perturbation theory with a field and Allen–Feldman sums in our DFT code (99 atoms): 650 s on 16 vCPUs (AMD EPYC)."]}